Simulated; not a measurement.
{"formula": "Tl3CaIn3I8", "space_group": "R-3m", "property": "relaxed structure and formation energy", "method": {"name": "r²SCAN+rVV10", "program": "our DFT code"}, "notes": ["A learned potential took the relaxation's first steps, and DFT finished it. No distortion of lower symmetry was looked for, except any that an order of spins or orbitals brings, so the crystal may be unstable against one.", "The values with spin–orbit coupling rest on a further run, with no atom moved. All the others leave it out. In our tests on six compounds, our DFT code and VASP differed by 0.01 eV per atom on average in the coupling's effect on the formation energy.", "The hull is built from a list of measured and predicted phases of these elements, in the same method. Most of those were relaxed by a learned potential and then loosely by DFT, which in a few left the potential's cell as it was.", "Without spin–orbit coupling, which lowers free atoms of Tl, Pb, Bi and Po, the cohesive energy is too high.", "A label such as I1 counts that element's sites, in the structure's order.", "The formation energy is relative to hcp Tl, fcc Ca, fcc In and solid I₂.", "Our list of phases has no other structure of this formula, so none was compared.", "Without spin–orbit coupling, the gap in r²SCAN+rVV10 of a halide of Tl or Pb is typically about 10% too narrow.", "With spin–orbit coupling a gap in r²SCAN+rVV10 is usually too narrow, so it needn't be nearer the real one than the gap without."], "structure": {"cell": {"a": 9.729, "c": 23.892}, "sites": [["Tl", "9d", 0.5, 0, 0.5], ["Ca", "3a", 0, 0, 0], ["In", "9e", 0.5, 0, 0], ["I", "6c", 0, 0, 0.251], ["I", "18h", 0.1536, 0.8464, 0.0758]], "relaxed_in": "r²SCAN+rVV10", "before_relaxation": {"source": "a calculated one from the Alexandria database", "space_group": "R-3m", "cell": {"a": 9.907, "c": 24.343}, "sites": [["Tl", "9d", 0.5, 0, 0.5], ["Ca", "3a", 0, 0, 0], ["In", "9e", 0.5, 0, 0], ["I", "6c", 0, 0, 0.2511], ["I", "18h", 0.1519, 0.8481, 0.0749]]}}, "values": {"formation_energy_eV_per_atom": -0.824, "energy_above_hull_meV_per_atom": 49, "cohesive_energy_eV_per_atom": 2.75, "band_gap_eV": 1.85, "gap_is_direct": true, "least_direct_gap_eV": 1.85, "density_g_per_cm3": 5.12, "volume_Å3_per_atom": 43.52, "magnetic_order": "none", "formation_energy_with_spin_orbit_eV_per_atom": -0.78, "band_gap_with_spin_orbit_eV": 1.65, "least_direct_gap_with_spin_orbit_eV": 1.65, "dimensions_of_bonding": 3, "is_polar": false, "nearest_neighbours_Å": {"Ca–I": 3.16, "In–I": 3.43, "Tl–I": 3.46}, "neighbours": {"Tl": "6 I (2 at 3.46 and 4 at 3.47 Å) [TlI₆ octahedron, angles 81 to 99°]", "Ca": "6 I at 3.16 Å [CaI₆ octahedron]", "In": "6 I (2 at 3.43 and 4 at 3.44 Å) [InI₆ octahedron, angles 81 to 99°]", "I1": "3 In at 3.43 Å and 3 Tl at 3.46 Å", "I2": "1 Ca at 3.16 Å, 2 In at 3.44 Å and 2 Tl at 3.47 Å"}, "lowest_mixture_of_other_formulas": [{"formula": "Tl4CaI6", "space_group": "Pbam", "share_of_atoms": 0.489, "formation_energy_eV_per_atom": -1.04, "structure_is_by_analogy": true}, {"formula": "InI", "space_group": "Cmcm", "share_of_atoms": 0.4, "formation_energy_eV_per_atom": -0.522, "structure_is_from": "the Materials Project"}, {"formula": "TlCaI3", "space_group": "Cmcm", "share_of_atoms": 0.111, "formation_energy_eV_per_atom": -1.406, "structure_is_from": "the Materials Project"}], "energy_above_that_mixture_meV_per_atom": 49}, "notes_on_the_results": {"notes": ["Through its 6 I, Tl shares edges with 4 Tl, 2 Ca and 4 In, and corners with 6 In. Through its 6 I, Ca shares edges with 6 Tl and 6 In. Through its 6 I, In shares edges with 4 Tl, 2 Ca and 4 In, and corners with 6 Tl.", "No moments survive from a start with parallel spins.", "The band gap is direct, at Γ."], "on_the_method": {"known_error": "On compounds with a large volume per atom in our tests, it missed measured formation enthalpies by 0.06 eV per atom and volumes by 1.7% on average. Its competing phases and elements may have used any of our builds. Put on one zero, their energies agreed within 0.13 meV per atom in nine of ten, but about one magnetic run in fifty ended in another state."}}, "run_times": {"relaxation_and_ground_state": ["The learned potential PET-MAD, first guess at the structure, which DFT may not use (15 atoms): 16 s on 4 vCPUs (AMD EPYC).", "Our DFT code, r²SCAN+rVV10 single point, 2 runs (15 atoms): 22 s (2×2×2 k-mesh) and 31 s (16 k-points, spin-polarised) on 4 vCPUs (Intel Xeon).", "Our DFT code, r²SCAN+rVV10 relaxation, 2 runs (15 atoms): 6 s (16 k-points, 5 steps) and 10 s (4×4×4 k-mesh, 2 steps) on 16 vCPUs.", "Our DFT code, r²SCAN+rVV10 single point with band energies (15 atoms, 16 k-points, bands at 26 k-points): 12 s on 16 vCPUs (Intel Xeon).", "Our DFT code, r²SCAN+rVV10 single point with band energies (15 atoms, 16 k-points, bands at 3 k-points): 23 s on 4 vCPUs (Intel Xeon).", "Our DFT code, r²SCAN+rVV10+SOC single point with band energies, 2 runs (15 atoms, 2×2×2 k-mesh): 12 s (bands at 7 k-points) and 13 s (with a search for the band edges over many further k-points) on 16 vCPUs (Intel Xeon).", "Together these used 20 vCPU-minutes."]}}